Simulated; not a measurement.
{"formula": "BaSc2O4", "space_group": "Pnma", "property": "band gap under pressure", "method": {"name": "r²SCAN, from cells of slightly less and more volume with the shape and atoms relaxed, at 0 K", "program": "dft", "known_error": "In our tests of r²SCAN on nine mostly stiff crystals without moments, the gap's dE/d ln V was on average 1.0 eV from the measured one and its dE/dP 7 meV per GPa, though a soft crystal's error per GPa can be many times that."}, "notes": ["The remaining notes are on the crystal's structure and ground state.", "The gap in r²SCAN is typically 20 to 30% too narrow, by our tests."], "caution": "Some of these results are doubtful; see the notes after them.", "structure": {"cell": {"a": 10.053, "b": 3.237, "c": 11.51}, "sites": [["Ba", "4c", 0.2457, 0.25, 0.1534], ["Sc", "4c", 0.0703, 0.25, 0.393], ["Sc", "4c", 0.0767, 0.25, 0.8952], ["O", "4c", 0.0668, 0.25, 0.5724], ["O", "4c", 0.2923, 0.25, 0.8557], ["O", "4c", 0.3916, 0.25, 0.5169], ["O", "4c", 0.4789, 0.25, 0.2835]], "relaxed_in": "r²SCAN", "starting_structure": "a calculated one from the Alexandria database"}, "values": {"gap_slope_with_pressure_meV_per_GPa": 1.5, "gap_slope_with_log_volume_eV": -0.21, "least_direct_gap_slope_with_log_volume_eV": -0.21, "hydrostatic_bulk_modulus_GPa": 146}, "ground_state": {"method": "r²SCAN", "program": "dft", "energy_above_hull_meV_per_atom": 50, "band_gap_eV": 3.55, "magnetic_order": "none"}, "notes_on_the_results": {"notes": ["With 2% less and more volume (steps of 0.02 in ln V), and the shape and atoms relaxed, the pressure changes by +3.06 and −2.78 GPa, which is a bulk modulus of 146 GPa. Each 1% of volume changes a by 0.36%, b by 0.29% and c by 0.35%.", "The r²SCAN gap changes by +4 meV when squeezed and by −5 meV when stretched, so dE/d ln V is −0.21 eV and dE/dP is 1.5 meV per GPa.", "The gap stays direct, so the least direct gap has nearly the same slope.", "A slope of under 1 eV in the volume is within the method's error, so even its sign is unsure.", "The remaining notes are on the crystal's structure and ground state.", "Another structure of this formula, a measured one (COD 1001251) in space group C2/c, lies 50 meV per atom below the crystal."]}, "run_times": {"this_property": ["r²SCAN relaxation in a fixed cell, 6 runs (28 atoms, 108 k-points): from 13 s (3 steps) to 29 s (5 steps) on 16 vCPUs (AMD EPYC), summing to 2.0 min.", "r²SCAN single point with band energies, 3 runs (28 atoms, 24 k-points): from 7 s (bands at 36 k-points) to 19 s (bands at 76 k-points) on 16 vCPUs (AMD EPYC), summing to 37 s.", "Together these used 43 vCPU-minutes."]}}